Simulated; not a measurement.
{"formula": "Hg2Zn2OF6", "space_group": "Fd-3m", "property": "electronic permittivity and Born charges", "method": {"name": "HSE06 perturbation theory, with the ions held, on the structure from r²SCAN", "program": "dft", "known_error": "In our tests of HSE06 on 19 crystals without moments, the electronic permittivity was typically 2% from the measured one, and at worst 35% too low."}, "notes": ["The indices and the reflectance, at normal incidence, hold well below the gap and above the vibrations, and the polarisability is by Clausius and Mossotti's relation.", "Tensors have x along a and y in the plane of a and b, and a Born tensor is that of the atom at its site's listed position, with a row for each direction of the field.", "The structure's stability wasn't tested in HSE06.", "The values leave out spin–orbit coupling.", "The remaining notes are on the crystal's structure and ground state.", "The gap of a halide in r²SCAN is typically 25 to 35% too narrow, by our tests.", "With spin–orbit coupling a gap in r²SCAN is usually too narrow, so it needn't be nearer the real one than the gap without."], "caution": "Some of these results are doubtful; see the notes after them.", "values": {"electronic_permittivity": 3.12, "refractive_index": 1.77, "principal_refractive_indices": [1.766, 1.766, 1.766], "birefringence": 0.0, "reflectance_below_the_gap": 0.077, "electronic_polarisability_Å3_per_formula_unit": 14.0, "electronic_permittivity_tensor": [[3.12, 0, 0], [0, 3.12, 0], [0, 0, 3.12]], "born_charges_e": [{"site": "Hg", "mean": 2.43, "tensor": [[2.43, 0.39, 0.39], [0.39, 2.43, 0.39], [0.39, 0.39, 2.43]]}, {"site": "Zn", "mean": 2.36, "tensor": [[2.36, -0.22, -0.22], [-0.22, 2.36, -0.22], [-0.22, -0.22, 2.36]]}, {"site": "O", "mean": -1.81}, {"site": "F", "mean": -1.29, "tensor": [[-1.31, 0, 0], [0, -1.29, -0.12], [0, -0.12, -1.29]]}]}, "structure": {"origin_choice": 2, "cell": {"a": 10.426}, "sites": [["Hg", "16c", 0, 0, 0], ["Zn", "16d", 0.5, 0.5, 0.5], ["O", "8a", 0.125, 0.125, 0.125], ["F", "48f", 0.4246, 0.125, 0.125]], "relaxed_in": "r²SCAN", "starting_structure": "a measured one from the Crystallography Open Database"}, "ground_state": {"method": "r²SCAN", "program": "dft", "energy_above_hull_meV_per_atom": 0, "magnetic_order": "none"}, "notes_on_the_results": {"notes": ["Where the gap without exact exchange is narrow or closed, as it is here, HSE06's electronic permittivity can be far off."]}, "run_times": {"this_property": ["HSE06 single point (22 atoms, 3×3×3 k-mesh): 19 s on 16 vCPUs (AMD EPYC).", "HSE06 DFPT permittivity and Born charges with their ground state (22 atoms, 3×3×3 k-mesh, further k-points of its own for the field's response): 74 s on 32 vCPUs (Intel Xeon).", "Together these used 45 vCPU-minutes."]}}